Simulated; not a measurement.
{"formula": "Pt3Cu", "space_group": "Cmmm", "property": "electric field gradients and quadrupole couplings", "method": {"name": "r²SCAN", "program": "dft", "known_error": "These runs use's own PAW data, which differ from the ground state's."}, "notes": ["The gradients are for atoms at rest. Vzz is the tensor's principal value of largest size. A coupling is the size of eQVzz/h, for the isotope's tabulated quadrupole moment Q (Stone, IAEA, INDC(NDS)-0833, 2021). A site's number counts its element's sites in the structure's order.", "Spin–orbit coupling is left out, which can move the gradients at and beside Pt. In our tests it moved some heavy elements' by next to nothing, and Bi's in Bi₂Se₃ by over half."], "caution": "Some of these results are doubtful; see the notes after them.", "values": {"sites": {"Pt1": {"Vzz_1e21_V_per_m2": -2.85, "asymmetry": 0.09, "Vzz_axis": "along b"}, "Pt2": {"Vzz_1e21_V_per_m2": 1.12, "asymmetry": 0.94, "Vzz_axis": "at 59° to its shortest bond (to Pt)"}, "Cu": {"Vzz_1e21_V_per_m2": -1.45, "asymmetry": 0.55, "isotope": "63Cu", "quadrupole_coupling_size_MHz": 7.74, "highest_NQR_line_MHz": 4.06}}}, "structure": {"cell": {"a": 5.44, "b": 7.757, "c": 2.743}, "sites": [["Pt", "2a", 0, 0, 0], ["Pt", "4f", 0.25, 0.25, 0.5], ["Cu", "2b", 0.5, 0, 0]], "relaxed_in": "r²SCAN", "starting_structure": "a calculated one, made by putting other elements into a structure from the Materials Project or the Crystallography Open Database and relaxing it with the learned potential PET-OMat"}, "ground_state": {"method": "r²SCAN", "program": "dft", "energy_above_hull_meV_per_atom": 0, "magnetic_order": "none"}, "notes_on_the_results": {"notes": ["At Pt2, a coarser mesh of k-points changes the gradient by 18%.", "By Löwdin's projections in the DFT code, Pt1's d orbitals hold 8.93 electrons, and dxy + dx²−y² − (dxz + dyz)/2 − dz² is +0.04, with z along the axis of Vzz; Pt2's d orbitals hold 9.02 electrons, and dxy + dx²−y² − (dxz + dyz)/2 − dz² is +0.09, with z along the axis of Vzz. These counts move charge from anions to cations, so they compare only between sites with like neighbours, and to about 0.03 electron. A positive imbalance makes Vzz more positive, but uneven p orbitals, which aren't counted, often outweigh it.", "The gradient at Pt1 and Pt2 is what is left of large parts that cancel.", "At Cu, a coarser mesh of k-points may change the gradient by up to a quarter, or by 0.04 × 10²¹ V/m² where it is small.", "We haven't compared a gradient at Pt1 and Pt2 with measurement, so the known error doesn't cover it.", "Where the asymmetry is near 1, Vzz's sign and axis say little."]}, "run_times": {"this_property": ["r²SCAN single point with electric field gradients (4 atoms, 17,400 k-points): 52 s on 16 vCPUs (Intel Xeon).", "r²SCAN single point with electric field gradients on a coarser k-mesh as a check (4 atoms, 6,750 k-points): 54 s on 4 vCPUs (Intel Xeon).", "r²SCAN single point (4 atoms, 3,456 k-points): 38 s on 4 vCPUs (AMD EPYC).", "Together these used 20 vCPU-minutes."]}}